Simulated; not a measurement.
{"formula": "MgMn3Te4", "space_group": "P-4m2", "property": "band gap", "method": {"name": "HSE06, without phonons or spin–orbit coupling, but for the values that name the coupling", "program": "dft", "known_error": "In our tests on eight chalcogenides of divalent manganese, HSE06 missed the measured gap by 0.3 eV on average, and was about 1 eV too narrow in the one oxide."}, "notes": ["Whether the gap is direct is judged in the zone of the magnetic cell, which is twice as large as the crystal's primitive cell and folds its bands.", "Excitations within a partly filled d shell can absorb light far below this gap.", "That is with the moments along c, and is only an estimate, since a magnet's band edges may be other states in the two methods.", "The remaining notes are on the crystal's structure and ground state.", "r²SCAN+rVV10 can choose the wrong magnetic order, or give one to a crystal that really has none."], "values": {"band_gap_eV": 2.97, "gap_type": "direct", "least_direct_gap_eV": 2.97, "band_gap_with_spin_orbit_eV": 2.82}, "structure": {"cell": {"a": 4.462, "c": 12.656}, "sites": [["Mg", "1a", 0, 0, 0], ["Mn", "1d", 0, 0, 0.5], ["Mn", "2f", 0.5, 0.5, 0.2537], ["Te", "2g", 0, 0.5, 0.1307], ["Te", "2g", 0, 0.5, 0.6231]], "relaxed_in": "r²SCAN+rVV10", "starting_structure": "a calculated one from the Alexandria database"}, "ground_state": {"method": "r²SCAN+rVV10", "program": "dft", "energy_above_hull_meV_per_atom": 25, "band_gap_eV": 2.13, "band_gap_with_spin_orbit_eV": 1.98, "magnetic_order": "antiferromagnetic"}, "notes_on_the_results": {"notes": ["The gap with spin–orbit coupling is HSE06's, less the 0.15 eV that the coupling takes from the gap in r²SCAN+rVV10 on this structure."]}, "run_times": {"this_property": ["HSE06 single point with band energies (16 atoms, 16 k-points, bands at 4 k-points, spin-polarised): 2.1 min on 16 vCPUs (AMD EPYC)."]}}